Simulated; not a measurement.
{"formula": "CsCeSeS", "space_group": "P-6m2", "property": "refractive index and optical absorption", "method": {"name": "r²SCAN+rVV10 by independent particles, moved to HSE06's gap, without excitons, local fields, phonons or spin–orbit coupling", "program": "dft", "known_error": "We have no test on magnets, and in our tests on 54 other crystals with direct gaps over 1.2 eV, it missed the refractive index measured below the gap by 3% on average."}, "notes": ["Spin–orbit coupling, which is left out, splits a partly filled f shell, and may change the gap and this spectrum markedly.", "The onsets share the error of HSE06's gap. We have no test on such magnets, and in our tests on 44 magnetic insulators of 3d metals HSE06 missed the measured gap by 0.7 eV on average.", "The remaining notes are on the crystal's structure and ground state.", "r²SCAN leaves the 4f electron of trivalent Ce at the Fermi level, which can make an insulator a metal. A partly filled 4f shell has several states in r²SCAN, and a calculation can end in one that is up to 0.1 eV per atom above the lowest.", "Beside the open 4f shell of trivalent Ce, Eu or Yb, the gap in r²SCAN+rVV10 usually opens at the 4f levels, and was 4 to 8 times too narrow in our tests on five oxides.", "r²SCAN+rVV10 can choose the wrong magnetic order, or give one to a crystal that really has none."], "caution": "Some of these results are doubtful; see the notes after them.", "values": {"refractive_index_at_long_wavelengths": 2.04, "electronic_permittivity": 4.18, "refractive_index_at_589_nm": 2.11, "refractive_index_at_589_nm_by_polarisation": {"across c": 2.13, "along c": 2.05}, "birefringence_at_long_wavelengths": 0.067, "birefringence_at_589_nm": 0.082, "abbe_number": 21, "onset_of_direct_absorption_at_1_per_μm_eV": 3.02, "onset_above_band_gap_eV": 0.05, "onset_of_direct_absorption_at_10_per_μm_eV": 5.17, "direct_absorption_at_589_nm_per_μm": 0, "efficiency_of_an_ideal_solar_cell_0.5_μm_thick_by_direct_absorption_percent": 3.7}, "structure": {"cell": {"a": 4.326, "c": 16.322}, "sites": [["Cs", "1a", 0, 0, 0], ["Cs", "1d", "1/3", "2/3", 0.5], ["Ce", "2i", "2/3", "1/3", 0.2422], ["Se", "2g", 0, 0, 0.3425], ["S", "2h", "1/3", "2/3", 0.1525]], "relaxed_in": "r²SCAN+rVV10", "starting_structure": "a calculated one from the Open Quantum Materials Database"}, "ground_state": {"method": "r²SCAN+rVV10", "program": "dft", "energy_above_hull_meV_per_atom": 3, "magnetic_order": "ferromagnetic", "kind_of_order_is_decided_in_this_method": false}, "notes_on_the_results": {"notes": ["Every transition is moved up by 2.17 eV, which makes the least direct gap 2.97 eV, as in HSE06. That is also its band gap, to within 0.02 eV.", "The transition across r²SCAN+rVV10's least direct gap, at M, is weak: its Kane energy 2|p|²/m is 0.03 eV, as a mean over polarisations (0.04 across c and 0.01 along c). That is summed over the 2 transitions within about 0.03 eV of the lowest. The first transition at that point whose mean Kane energy is 1 eV or more lies 2.13 eV higher.", "Some polarisation reaches 1 per μm at 3.00 eV, and at 3.11 eV all of them do, a spread of 0.11 eV. By axis, it is first reached at 3.00 eV across c and 3.11 eV along c.", "Up to 10 eV, the mean ε₂, smoothed by 0.1 eV, has peaks of 0.42 at 3.1 eV, 5.5 at 6.0 eV and 8.4 at 9.0 eV.", "Sunlight (AM1.5G) offers 2.1 mA/cm² above the band gap of 2.96 eV, of which a film 500 nm thick on a mirror, with no reflection at its front, absorbs 1.5. With only the radiative loss of a perfect absorber with that gap, a film's efficiency would be 3.7%. That is as uncertain as the absorption near the edge.", "The shift exceeds the gap that it corrects, so the strength of the absorption near the edge is uncertain. Where that absorption is strong, the index is uncertain too, even at long wavelengths. In a magnet one shift for all transitions is crude, and those within an ion's own shell, which colour many such crystals, are missing. r²SCAN+rVV10 misplaces the f levels of Ce, so the transitions from or to them are unreliable.", "The remaining notes are on the crystal's structure and ground state.", "The magnetic order is undecided, since the lowest states are too close to rank with confidence.", "The gap depends on the order: in r²SCAN+rVV10 and on the same k-points, another state, with opposed spins and no net moment, has a gap that is 0.08 eV wider."]}, "run_times": {"this_property": ["HSE06 single point with band energies (8 atoms, 50 k-points, bands at 4 k-points, spin-polarised): 3.2 min on 16 vCPUs (Intel Xeon).", "r²SCAN+rVV10 single point with independent-particle optics, 2 runs (8 atoms, 432 k-points, spin-polarised): 55 s (1 k-point for the optics, 38 empty bands) and 7.9 min (70 empty bands, k·p interpolation between the k-points) on 16 vCPUs (Intel Xeon).", "Together these used 3.2 vCPU-hours."]}}